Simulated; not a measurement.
{"formula": "C4H5N3O5", "space_group": "Cmc2_1", "property": "Bader charges", "method": {"name": "r²SCAN+rVV10, with Bader's analysis of the density", "program": "our DFT code", "known_error": "In our tests on over 100 crystals, our DFT code's and VASP's mean charges of an element differed by 0.01 e in the median, and by about 0.3 e at most, in perchlorates, where our DFT code's match a calculation with all the electrons."}, "notes": ["Sites are numbered by element in the order of the structure's list, and are given only where an element's atoms differ by 0.05 e or more.", "A Bader charge is not an oxidation state: in a salt it's usually smaller, and in an alloy it also counts how the atoms share the space.", "Our own script averages the atoms' charges, and gives any maximum of the density on a bond between two like atoms of a non-metal or metalloid to those atoms.", "The remaining notes are on the crystal's structure and ground state.", "In a crystal of molecules, the gap in r²SCAN+rVV10 was typically 35 to 45% narrower than by G₀W₀ in our tests."], "structure": {"cell": {"a": 5.858, "b": 14.132, "c": 7.52}, "sites": [["C", "4a", 0, 0.0701, 0], ["C", "4a", 0, 0.2158, 0.1756], ["C", "4a", 0, 0.2208, 0.8375], ["C", "4a", 0, 0.2706, 0.0094], ["H", "4a", 0, 0.0811, 0.2734], ["H", "4a", 0, 0.088, 0.7283], ["H", "4a", 0, 0.3642, 0.4059], ["H", "4a", 0, 0.3882, 0.607], ["H", "4a", 0, 0.4827, 0.9343], ["O", "4a", 0, 0.0169, 0.497], ["O", "4a", 0, 0.2501, 0.3247], ["O", "4a", 0, 0.259, 0.6925], ["O", "4a", 0, 0.4143, 0.8878], ["O", "4a", 0, 0.4174, 0.49], ["N", "4a", 0, 0.1192, 0.1569], ["N", "4a", 0, 0.1231, 0.8476], ["N", "4a", 0, 0.3617, 0.0329]], "relaxed_in": "r²SCAN+rVV10", "starting_structure": "a measured one from the Crystallography Open Database"}, "values": {"mean_charges_e": {"C": 1.43, "H": 0.6, "O": -1.13, "N": -1.03}, "charges_of_unlike_sites_e": {"C1": 2.03, "C2": 1.53, "C3": 1.53, "C4": 0.63, "H1": 0.52, "H2": 0.51, "H3": 0.65, "H4": 0.64, "H5": 0.67, "O1": -1.24, "O2": -1.22, "O3": -1.2, "O4": -0.72, "O5": -1.26, "N1": -1.33, "N2": -1.32, "N3": -0.45}, "mean_basin_volumes_Å3": {"C": 5.3, "H": 2.0, "O": 16.1, "N": 14.0}}, "ground_state": {"method": "r²SCAN+rVV10", "program": "our DFT code", "energy_above_hull_meV_per_atom": 207, "magnetic_order": "none"}, "notes_on_the_results": {"notes": ["The remaining notes are on the crystal's structure and ground state.", "Its volume ends 5% smaller than in the measured structure from which it began. The calculation leaves out thermal and zero-point expansion."]}, "run_times": {"this_property": ["Our DFT code, r²SCAN+rVV10 single point with Bader charges (34 atoms, 120 k-points): 19 s on 16 vCPUs (AMD EPYC)."]}}